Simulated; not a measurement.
{"formula": "AuGe(PO4)2", "space_group": "C2/m", "property": "Mössbauer parameters", "of": {"nucleus": "197Au"}, "method": {"name": "r²SCAN", "program": "dft", "known_error": "Those of linear gold(I) were 11 to 38% too small, and those of square-planar gold(III) up to 1.9 mm/s off, most of all where the measured one is near zero. These runs use the DFT code's usual PAW data, as the ground state did."}, "notes": ["The hyperfine field rests on the calculated magnetic order, leaves out its orbital and dipolar parts, which can be as large, and isn't given as a value. It has hardly been tested at this nucleus, and may be several times off.", "Spin–orbit coupling is left out, which can move the gradients at and beside Au. In our tests it moved some heavy elements' by next to nothing, and Bi's in Bi₂Se₃ by over half.", "The gradients are those of the magnetic state, whose order, uneven filling of the orbitals or slight distortion can give a site a gradient or an asymmetry that the structure's symmetry forbids.", "The line was fitted to shifts from −1.47 to +2.45 mm/s, so one outside that range may be further off.", "The remaining notes are on the crystal's structure and ground state.", "r²SCAN can choose the wrong magnetic order, or give one to a crystal that really has none."], "caution": "The crystal's structure or ground state is in some doubt; see the notes after the results.", "values": {"sites": {"Au": {"isomer_shift_mm_per_s": null, "quadrupole_splitting_mm_per_s": 1.51, "Vzz_1e21_V_per_m2": 14.2, "asymmetry": 0.19, "Vzz_axis": "at 89° to its shortest bond (to O)", "contact_hyperfine_field_T": null}}}, "structure": {"cell": {"a": 7.953, "b": 5.13, "c": 7.109, "beta": 95.68}, "sites": [["Au", "2a", 0, 0, 0], ["Ge", "2c", 0, 0, 0.5], ["P", "4i", 0.3362, 0, 0.2901], ["O", "4i", 0.2218, 0, 0.4493], ["O", "4i", 0.2486, 0, 0.0906], ["O", "8j", 0.0478, 0.2553, 0.6898]], "relaxed_in": "r²SCAN", "starting_structure": "a calculated one from the Alexandria database"}, "ground_state": {"method": "r²SCAN", "program": "dft", "energy_above_hull_meV_per_atom": 82, "magnetic_order": "antiferromagnetic"}, "notes_on_the_results": {"notes": ["The parameters are for atoms at rest. Velocities are for the γ ray of 77.3 keV. The splitting has the sign of eQVzz, for the ground level's tabulated quadrupole moment Q of +547 mb (Stone, IAEA, INDC(NDS)-0833, 2021).", "At Au the isomer shift comes out as −4.11 mm/s.", "At Au the calculation gives a contact hyperfine field of size 360.2 T.", "By Löwdin's projections in the DFT code, Au's d orbitals hold 9.28 electrons, and dxy + dx²−y² − (dxz + dyz)/2 − dz² is −0.15, with z along the axis of Vzz. These counts move charge from anions to cations, so they compare only between sites with like neighbours, and to about 0.03 electron. A positive imbalance makes Vzz more positive, but uneven p orbitals, which aren't counted, often outweigh it.", "The isomer shift is against a source in Pt, from the density at the nucleus by a straight line that is fitted to the measured shifts of 12 sites. It misses those by nearly a fifth of their range, so the shift isn't given as a value.", "The remaining notes are on the crystal's structure and ground state.", "Without a U, the gap in r²SCAN of a compound with moments on an open d shell can be several times too narrow."]}, "run_times": {"this_property": ["r²SCAN single point with electric field gradients (24 atoms, 144 k-points, spin-polarised): 54 s on 16 vCPUs (Intel Xeon).", "r²SCAN single point (24 atoms, 144 k-points, spin-polarised): 38 s on 16 vCPUs (AMD EPYC).", "Together these used 25 vCPU-minutes."]}}